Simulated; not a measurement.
{"formula": "K6WAs4", "space_group": "P6_3mc", "property": "relaxed structure and formation energy", "method": {"name": "r²SCAN+rVV10", "program": "dft"}, "notes": ["A learned potential took the relaxation's first steps, and DFT finished it. No distortion of lower symmetry was looked for, except any that an order of spins or orbitals brings, so the crystal may be unstable against one.", "The values with spin–orbit coupling rest on a further run, with no atom moved. All the others leave it out.", "The hull is built from a list of measured and predicted phases of these elements, in the same method. Most of those were relaxed by a learned potential and then loosely by DFT, which in a few left the potential's cell as it was.", "In our tests the cohesive energies of 22 transition metals missed by 0.4 eV per atom on average, and a compound carries its elements' errors in proportion.", "A label such as K1 counts that element's sites, in the structure's order.", "The formation energy is relative to bcc K, bcc W and grey As.", "Our list of phases has no other structure of this formula, so none was compared."], "caution": "Some of these results are doubtful; see the notes after them.", "values": {"formation_energy_eV_per_atom": -0.556, "energy_above_hull_meV_per_atom": 0, "cohesive_energy_eV_per_atom": 2.94, "band_gap_eV": 1.09, "gap_is_direct": false, "least_direct_gap_eV": 1.16, "density_g_per_cm3": 3.27, "volume_Å3_per_atom": 33.11, "magnetic_order": "none", "formation_energy_with_spin_orbit_eV_per_atom": -0.553, "band_gap_with_spin_orbit_eV": 1.06, "least_direct_gap_with_spin_orbit_eV": 1.13, "dimensions_of_bonding": 3, "is_polar": true, "nearest_neighbours_Å": {"W–As": 2.39, "K–As": 3.3}, "neighbours": {"K1": "4 As (1 at 3.30, 1 at 3.32 and 2 at 3.34 Å) [KAs₄, with angles of 72, 103, 109 and 138°]", "K2": "6 As at 3.35 to 3.81 Å, 1 W at 3.61 Å and 2 K at 3.72 Å", "W": "4 As (1 at 2.39 and 3 at 2.41 Å) [WAs₄ tetrahedron]", "As1": "1 W at 2.39 Å and 9 K (3 at 3.32, 3 at 3.48 and 3 at 3.81 Å)", "As2": "1 W at 2.41 Å and 7 K at 3.30 to 3.49 Å"}, "lowest_mixture_of_other_formulas": [{"formula": "K5As4", "space_group": "C2/m", "share_of_atoms": 0.701, "formation_energy_eV_per_atom": -0.586, "structure_is_from": "the Materials Project"}, {"formula": "K3As", "space_group": "P6_3/mmc", "share_of_atoms": 0.208, "formation_energy_eV_per_atom": -0.468, "structure_is_from": "the Materials Project"}, {"formula": "W", "share_of_atoms": 0.091}], "energy_above_that_mixture_meV_per_atom": -48}, "structure": {"cell": {"a": 10.213, "c": 8.063}, "sites": [["K", "6c", 0.1456, 0.8544, 0], ["K", "6c", 0.4689, 0.5311, 0.3157], ["W", "2b", "1/3", "2/3", 0.7066], ["As", "2b", "1/3", "2/3", 0.0034], ["As", "6c", 0.2039, 0.7961, 0.6118]], "relaxed_in": "r²SCAN+rVV10", "before_relaxation": {"source": "a calculated one from the Alexandria database", "space_group": "P6_3mc", "cell": {"a": 10.329, "c": 8.21}, "sites": [["K", "6c", 0.146, 0.854, 0], ["K", "6c", 0.4683, 0.5317, 0.3197], ["W", "2b", "1/3", "2/3", 0.7098], ["As", "2b", "1/3", "2/3", 0.0046], ["As", "6c", 0.2039, 0.7961, 0.6158]]}}, "notes_on_the_results": {"notes": ["The relaxed crystal is itself among the listed phases, one from Alexandria.", "No moments survive from a start with parallel spins.", "The band gap is indirect, from Γ to K. The least direct gap lies at K.", "At its size, the gap in r²SCAN+rVV10 is typically 20 to 40% too narrow, by our tests, and can be under half the real one."], "on_the_method": {"known_error": "On compounds with a large volume per atom in our tests, it missed measured formation enthalpies by 0.06 eV per atom and volumes by 1.7% on average. Its competing phases and elements may have used any of our builds. Put on one zero, their energies agreed within 0.13 meV per atom in nine of ten, but about one magnetic run in fifty ended in another state."}}, "run_times": {"relaxation_and_ground_state": ["The learned potential PET-MAD, first guess at the structure, which DFT may not use (22 atoms): 9 s on 4 vCPUs (AMD EPYC).", "r²SCAN+rVV10 single point, 2 runs (22 atoms): 16 s (80 k-points) and 21 s (3×3×3 k-mesh, spin-polarised) on 16 vCPUs (Intel Xeon).", "r²SCAN+rVV10 single point (22 atoms, 12 k-points): 11 s on 4 vCPUs (Intel Xeon).", "r²SCAN+rVV10 relaxation (22 atoms, 3×3×3 k-mesh, 5 steps): 26 s on 16 vCPUs (Intel Xeon).", "r²SCAN+rVV10 single point with band energies, 2 runs (22 atoms, 3×3×3 k-mesh): 16 s (bands at 18 k-points) and 31 s (bands at 28 k-points) on 16 vCPUs (Intel Xeon).", "r²SCAN+rVV10+SOC single point with band energies (22 atoms, 12 k-points, bands at 9 k-points): 34 s on 16 vCPUs (Intel Xeon).", "Together these used 40 vCPU-minutes."]}}